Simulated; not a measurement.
{"formula": "In2Mo15Se19", "space_group": "R-3c", "property": "electric field gradients and quadrupole couplings", "method": {"name": "r²SCAN", "program": "dft", "known_error": "In our tests on 74 crystals, 83 quadrupole couplings of various elements lay typically 10% from the measured ones, and within 25% four times in five, though small ones can be far off."}, "notes": ["The gradients are for atoms at rest. Vzz is the tensor's principal value of largest size. A coupling is the size of eQVzz/h, for the isotope's tabulated quadrupole moment Q (Stone, IAEA, INDC(NDS)-0833, 2021). A site's number counts its element's sites in the structure's order.", "Spin–orbit coupling is left out, which can move the gradients at and beside In. In our tests it moved some heavy elements' by next to nothing, and Bi's in Bi₂Se₃ by over half."], "caution": "Some of these results are doubtful; see the notes after them.", "values": {"sites": {"In": {"Vzz_1e21_V_per_m2": 2.07, "asymmetry": 0.0, "Vzz_axis": "along c (towards a neighbouring Se)", "isotope": "115In", "quadrupole_coupling_size_MHz": 38.7, "highest_NQR_line_MHz": 6.45}, "Mo1": {"Vzz_1e21_V_per_m2": -7.64, "asymmetry": 0.17, "isotope": "95Mo", "quadrupole_coupling_size_MHz": 4.06, "highest_NQR_line_MHz": 1.21}, "Mo2": {"Vzz_1e21_V_per_m2": -3.69, "asymmetry": 0.17, "isotope": "95Mo", "quadrupole_coupling_size_MHz": 1.96, "highest_NQR_line_MHz": 0.586}, "Mo3": {"Vzz_1e21_V_per_m2": 4.06, "asymmetry": 0.74, "isotope": "95Mo", "quadrupole_coupling_size_MHz": 2.16, "highest_NQR_line_MHz": 0.597}, "Se1": {"Vzz_1e21_V_per_m2": -0.57, "asymmetry": 0.0}, "Se2": {"Vzz_1e21_V_per_m2": -0.57, "asymmetry": 0.0}, "Se3": {"Vzz_1e21_V_per_m2": -3.67, "asymmetry": 0.1}, "Se4": {"Vzz_1e21_V_per_m2": -7.52, "asymmetry": 0.83}, "Se5": {"Vzz_1e21_V_per_m2": -11.1, "asymmetry": 0.76}}}, "structure": {"cell": {"a": 9.794, "c": 58.582}, "sites": [["In", "12c", 0, 0, 0.111], ["Mo", "18e", 0.1573, 0, 0.25], ["Mo", "36f", 0.011, 0.1591, 0.7113], ["Mo", "36f", 0.0164, 0.1641, 0.9809], ["Se", "12c", 0, 0, 0.0538], ["Se", "12c", 0, 0, 0.1765], ["Se", "18e", 0.6935, 0, 0.25], ["Se", "36f", 0.0119, 0.3774, 0.6833], ["Se", "36f", 0.0115, 0.3725, 0.9522]], "relaxed_in": "r²SCAN", "starting_structure": "a measured one from the Crystallography Open Database"}, "ground_state": {"method": "r²SCAN", "program": "dft", "energy_above_hull_meV_per_atom": 23, "magnetic_order": "none"}, "notes_on_the_results": {"notes": ["By Löwdin's projections, In's p orbital along the axis of Vzz holds 0.28 electrons, and the two across it 0.30 each on average. These counts move charge from anions to cations, so they compare only between sites with like neighbours, and to about 0.03 electron. In our tests an imbalance of under 0.2 electron followed the gradient poorly.", "At Mo1, Mo2, Mo3, Se1, Se2, Se3, Se4 and Se5, a coarser mesh of k-points may change the gradient by up to a quarter, or by 0.04 × 10²¹ V/m² where it is small.", "Where the asymmetry is near 1, Vzz's sign and axis say little."]}, "run_times": {"this_property": ["r²SCAN single point with electric field gradients, 2 runs (72 atoms): 99 s (49 k-points) and 2.8 min (81 k-points) on 16 vCPUs (Intel Xeon).", "r²SCAN single point (72 atoms, 50 k-points): 2.1 min on 16 vCPUs (AMD EPYC).", "Together these used 1.7 vCPU-hours."]}}